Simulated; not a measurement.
{"property": "capture of carriers at a defect's level", "host": "quartz-type GeO₂", "formula": "GeO2", "space_group": "P3_121", "defect": "Mg on a site of Ge", "symbol": "Mg_Ge", "level": "(0/-1)", "method": "Every value is calculated by DFT, and not measured, in our plane-wave PAW DFT code. Each is under its method's name: the screened hybrid HSE06; DD-r²SCAN, which is r²SCAN with a share of 1/ε∞ = 0.339 of unscreened exact exchange; the middle-range hybrid HISS; or plain r²SCAN, whose gap is too narrow. The cell has 126 sites, on r²SCAN's lattice, with one mean-value k-point and smooth cutoffs centred on 510 eV (HSE06 and HISS) and 540 eV (DD-r²SCAN and r²SCAN). Each charge's start came from a search of many sites, shapes and spins in r²SCAN and HSE06, on an earlier build. HSE06 relaxed those starts. To find two states that a downhill path joins, one charge's structure is then given the other charge and relaxed. Each method relaxed both states at those spins, and followed each along the line through the minima, with closed shells kept unpolarised. Lower electronic states were searched for at both minima's structures, and not at the other points. The points take a looser SCF tolerance than the default, which moved a test's energy by under 0.2 meV. Where the carrier leaves its orbital on the defect, the difference of the two curves is extended as a straight line. Levels have Kumagai and Oba's correction (Phys. Rev. B 89, 195205), and count from that method's own band edges. The ions beyond the cell are added, as a second vibration that a point charge displaces, to the relaxation energies, Huang–Rhys factors, light, barriers and cross-sections. Cross-sections follow Alkauskas, Yan and Van de Walle (Phys. Rev. B 90, 075202), on each method's anharmonic curves. All take HSE06's electron–phonon coupling with the bands within 26 meV of the edge, uncorrected for the cell's charge, and a point charge's Sommerfeld factor at HSE06's harmonic mean mass. That analysis is by our own code. There is no spin–orbit coupling, dispersion term, vibrational entropy or narrowing of the gap by vibrations.", "lab_check": {"result": "This kind missed most of the marks that were set before it was compared with measurements. Only its levels passed. The figures are HSE06's, mostly for Si, Ge and GaN, and no gate oxide or silicon nitride was checked.", "levels": "Passed in HSE06 and DD-r²SCAN, and missed in the other two. 55 of 57 were found, and missed by 0.13 eV on average (10% of the gap), and by up to 0.67. DD-r²SCAN's missed by 0.13, HISS's by 0.18 and r²SCAN's by 0.28. Differences within a host missed by 0.14 eV, which is 90% of their mean size, though those over 0.2 eV had the right sign in 93% of pairs. The only three in oxides (Ga₂O₃ and ZnO) were all about 0.4 eV too shallow (34 to 71% of their depth). HSE06's gaps of GaN and AlN are 8% too narrow, and the other hybrids' 5 to 16% too wide. Oxides' gaps may be further off.", "relaxation_energies": "Missed. 20 were too large by 0.17 eV on average (53% of the measured mean), as an offset and not a factor, and the other hybrids' were larger still. In GaN about 0.07 eV of that comes from how the measured ones are defined. Changes within a host were good to 28%, and those over 0.1 eV had the right sign in 96% of pairs. Ten phonon energies were 37% too low, largely as they leave out the ions beyond the cell.", "light": "Missed. All 16 energies were too low, by 0.45 eV on average (17%; DD-r²SCAN's missed by 12% and HISS's by 11%) and by up to 1.3 in ZnO, though changes over 0.2 eV within a host all had the right sign. Ten widths in GaN were within 11% on average, but their order was unreliable.", "cross_sections": "Missed badly. 30 of 44 got a value. The 16 that release under three times their relaxation energy were off by a median factor of 10, and by up to 10⁵. The other 14 were off by a median factor of about 6,000, and by up to 10¹⁰ or more, nearly all too low, as were all 7 at attractive centres.", "barriers": "Missed. The cross-sections' own had a value for only 11, which missed by 0.02 eV on average, or as much as their size. Of the 16 classical barriers on the curves, 8 were under 0.1 eV, and the rest were 0.12 to 2.3 eV. So a high barrier or a small cross-section here doesn't show that the real capture is slow."}, "known_error": "A random sample, of 69 levels of 25 defects, was repeated in HSE06 in a cell about twice as large, at one k-point. In gaps over 2 eV the levels moved by 0.3% of the gap on average, the relaxation energies by 1.5% of their mean and the barriers by 5% of theirs. In narrower gaps those were 1.3%, 7% and 27%, the last mostly in a few cases. Cross-sections typically moved under twofold, but at worst by over 10⁵ (in Ge). By the later, fuller set of those repeats, about one in nine distances between the minima, and one in seven Huang–Rhys factors, moved by 10% or more. Searching 26 crossings in all coordinates changed their barriers by about 20% of their mean, and lowered 5 by over 0.1 eV. In a small cell, VASP's HSE06 repeated 172 sums of the two relaxation energies to 0.3% of their mean in the wider gaps, and to 0.5% in the narrower. In one more it ended in another electronic state, and was 55% higher. A barrier that rests on an extended curve is rough. Searching 61 defects again, with three times the random moves, found a lower state at 7 of their 183 stable charges (4%).", "definitions": "Q is the mass-weighted distance along the straight line from the higher charge's minimum (x = 0) to the lower's (x = 1). A charge's relaxation energy is its energy at the other's structure above its own minimum. Its phonon energy is from the cell's curvature along Q about that minimum, and its Huang–Rhys factor counts the phonons in its relaxation. A barrier on the curves is the least classical energy at which the two states meet, with the carrier at its band's edge. Tunnelling or a crossing off the line can make a real activation energy far lower, and a repulsive centre's field adds to it. Marcus's is (released − λ)²/4λ, for the mean relaxation energy λ, where the two are within twofold. A capture is inverted if it releases more than the final charge's relaxation energy. Light's energies are vertical ones, between the level and that band's edge. They're given where they lie in the gap and both charges keep the carrier on the defect, and don't show that it glows. A width is at half height, for a Gaussian. It takes one vibration along the line for all those in the cell, and so is narrower than they would give wherever soft and stiff ones both take part. A cross-section is for direct capture by many phonons alone, into one final structure, and is the coefficient over √(3kT/m), with the density-of-states mass. It leaves out capture through excited or hydrogen-like states, other vibrations, Auger capture and light, so a real one can be far larger. The carrier is taken to be in its band, though many oxides trap holes by themselves. A host's atom between the sites, with an empty site beside it, has sometimes just swung aside by about 1 Å, with its bonds whole. A small v is a vacancy.", "notes_with_values_in_HSE06_unless_they_name_another_method": ["Some of these results are doubtful; see the notes after them."], "band_gap_eV": {"HSE06": 5.58, "DD-r²SCAN": 7.82, "HISS": 6.91, "r²SCAN": 4.22}, "level_above_valence_band_eV": {"HSE06": 2.04, "DD-r²SCAN": 2.85, "HISS": 2.61, "r²SCAN": 0.84}, "distance_between_the_minima_u½Å": {"HSE06": 9.88, "DD-r²SCAN": 12.29, "HISS": 12.28, "r²SCAN": 10.28}, "longest_move_of_an_atom_Å": {"HSE06": 0.97, "DD-r²SCAN": 0.91, "HISS": 0.91, "r²SCAN": 0.97}, "part_of_each_relaxation_energy_from_ions_beyond_the_cell_eV": 0.29, "states": [{"charge": 0, "net_spin_μB": 0, "structure_in_HSE06": "One Mg lies between the sites, with 4 O at 1.82 to 2.18 Å. A 4-fold site of Ge is empty, 1.24 Å from the Mg. Of the host's other atoms, these have drawn together: O–O from 2.88 to 1.46 Å.", "relaxation_energy_eV": {"HSE06": 2.09, "DD-r²SCAN": 3.03, "HISS": 3.21, "r²SCAN": 0.89}, "phonon_energy_meV": {"HSE06": 41, "DD-r²SCAN": 45, "HISS": 47, "r²SCAN": 38}, "Huang_Rhys_factor": {"HSE06": 47.0, "DD-r²SCAN": 65.0, "HISS": 66.0, "r²SCAN": 19.0}}, {"charge": -1, "net_spin_μB": 1, "structure_in_HSE06": "One Mg lies 0.39 Å from a 4-fold site of Ge, with 4 O at 1.86 to 1.97 Å.", "relaxation_is_a_rough_one_from_an_extended_curve_in": "HSE06, DD-r²SCAN, HISS and r²SCAN", "relaxation_energy_eV": {"HSE06": 4.43, "DD-r²SCAN": 5.19, "HISS": 5.18, "r²SCAN": 4.11}, "phonon_energy_meV": {"HSE06": 20, "DD-r²SCAN": 17, "HISS": 17, "r²SCAN": 19}, "Huang_Rhys_factor": {"HSE06": 210.0, "DD-r²SCAN": 290.0, "HISS": 290.0, "r²SCAN": 210.0}}], "electron_capture": {"reaction": "Mg_Ge(0) + e⁻ → Mg_Ge(-1)", "centre": "neutral", "energy_released_eV": {"HSE06": 3.54, "DD-r²SCAN": 4.97, "HISS": 4.3, "r²SCAN": 3.38}, "barrier_rests_on_an_extended_curve_in": "HSE06, DD-r²SCAN, HISS and r²SCAN", "barrier_on_the_curves_eV": {"HSE06": 0.08, "DD-r²SCAN": 0.0, "HISS": 0.07, "r²SCAN": 0.06}, "Marcus's_barrier_eV": {"DD-r²SCAN": 0.04, "HISS": 0.0}, "no_cross_section": "No usable electron–phonon coupling was obtained."}, "hole_capture": {"reaction": "Mg_Ge(-1) + h⁺ → Mg_Ge(0)", "centre": "attractive", "energy_released_eV": {"HSE06": 2.04, "DD-r²SCAN": 2.85, "HISS": 2.61, "r²SCAN": 0.84}, "barrier_on_the_curves_eV": {"HSE06": 0.0, "DD-r²SCAN": 0.02, "r²SCAN": 0.0}, "Marcus's_barrier_eV": {"DD-r²SCAN": 0.1, "HISS": 0.15}, "no_cross_section": "No usable electron–phonon coupling was obtained."}, "agreement_between_methods": {"the_level_lies": {"in the gap's lower half": "HSE06, DD-r²SCAN, HISS and r²SCAN"}, "the_lower_barrier_on_the_curves_is": {"the hole's": "HSE06 and r²SCAN", "neither, within 0.05 eV or both too high": "DD-r²SCAN", "the electron's": "HISS"}, "the_electron's_capture_is": {"not inverted": "HSE06, DD-r²SCAN, HISS and r²SCAN"}, "the_hole's_capture_is": {"not inverted": "HSE06, DD-r²SCAN, HISS and r²SCAN"}, "range_of_λ_among_the_hybrids_as_percent_of_its_mean": 24}, "atoms_in_HSE06": {"orbital_that_takes_the_carrier": "By Löwdin's projections at x = 0.44 and one k-point, which can make like atoms differ, it has 45% on O2 (mostly p) and 39% on O1 (mostly p), and 1% on the half of the atoms that is furthest from the defect.", "bonds_and_near_distances_that_change_most_Å_from_0_to_-1": ["O1–O2 1.463 → 2.618", "O5–Mg1 2.179 → 3.229", "O2–Mg1 2.735 → 1.967", "O1–Mg1 2.158 → 1.964", "Ge2–O1 1.873 → 1.736", "O2–Ge1 1.866 → 1.738"], "columns": "atom | place at x = 0, in Å from the defect's middle | move to x = 1, in Å | moments at x = 0 and 1, in μB | Bader charges likewise", "nearest_atoms": ["Mg1 | -0.48 0.16 0.35 | 0.60 -0.33 -0.69 | 0.00 0.00 | 1.76 1.75", "O1 | 1.67 0.01 0.37 | -0.09 0.13 0.57 | 0.00 0.45 | -0.72 -1.05", "O2 | 1.83 -0.14 -1.08 | -0.25 -0.33 -0.53 | 0.00 0.47 | -0.62 -1.04", "O3 | -0.76 1.51 -0.85 | -0.04 -0.14 -0.05 | 0.00 0.00 | -1.42 -1.39", "O4 | -0.66 -1.67 0.28 | -0.14 -0.02 -0.08 | 0.00 0.00 | -1.40 -1.39", "O5 | -1.29 1.44 1.93 | 0.05 0.14 0.10 | 0.00 0.00 | -1.36 -1.30", "Ge1 | 2.15 -1.82 -1.84 | 0.01 -0.20 -0.32 | 0.00 0.01 | 2.56 2.57", "Ge2 | 2.28 1.60 1.16 | -0.12 0.09 0.32 | 0.00 0.01 | 2.56 2.57"]}, "curves_in_HSE06": {"columns": "x | Q in u½Å | the cell's energy in eV above its own minimum, of Mg_Ge(0) | of Mg_Ge(-1). Brackets mark a point that the curve leaves out, as one charge's electrons are changing their state there or before it, and a dash one that wasn't obtained.", "points": ["-0.29 | -2.85 | 2.659 | (6.728)", "-0.23 | -2.26 | 1.449 | (5.522)", "-0.16 | -1.61 | 0.635 | (4.706)", "-0.11 | -1.07 | 0.251 | (4.307)", "0.00 | 0.00 | 0.000 | (3.852)", "0.11 | 1.10 | 0.166 | 3.075", "0.22 | 2.20 | 0.528 | 2.207", "0.33 | 3.29 | 0.942 | 1.547", "0.44 | 4.39 | 1.320 | 1.067", "0.56 | 5.49 | 1.595 | 0.705", "0.67 | 6.59 | 1.741 | 0.421", "0.78 | 7.68 | 1.785 | 0.201", "0.89 | 8.78 | 1.784 | 0.054", "1.00 | 9.88 | 1.795 | 0.000", "1.18 | 11.66 | 1.979 | 0.177", "1.33 | 13.11 | 2.404 | 0.628", "1.47 | 14.57 | (3.199) | 1.425", "1.62 | 16.01 | (4.465) | 2.676"]}, "host_crystal": {"primitive_cell_Å": ["4.9873 0.0000 0.0000", "-2.4936 4.3191 0.0000", "0.0000 0.0000 5.6746"], "supercell_matrix": [[0, 1, -2], [2, -1, 0], [-3, -2, 0]], "nearest_image_Å": 12.4, "means_over_directions_in_r²SCAN": {"optical_permittivity": 2.95, "static_permittivity": 5.92, "mean_longitudinal_optical_phonon_meV": 88}, "masses_of_one_band_and_valley_in_HSE06": {"electron": {"density_of_states": 0.41, "harmonic_mean": 0.41}, "hole": {"density_of_states": 10.0, "harmonic_mean": 4.3}}}, "notes_on_the_results": {"notes_with_values_in_HSE06_unless_they_name_another_method": ["This Mg_Ge(0) lies 0.41 eV above the lowest that was found at that charge, and so is metastable. The level between the two charges' lowest states is at 2.46 eV from the valence band's edge.", "In Mg_Ge(0), Mg has left its site.", "At the other charge's structure Mg_Ge(0) has a lower electronic state than the one whose values are given: by 1.07 eV in HSE06 (net spin 2 μB), 2.19 eV in DD-r²SCAN (net spin 0 μB), 1.98 eV in HISS (net spin 0 μB) and 0.55 eV in r²SCAN (net spin 2 μB).", "In HSE06, DD-r²SCAN and HISS an atom moves by over 0.6 Å, so one straight vibration describes the change only roughly.", "In r²SCAN a curve has a hump between the minima, so the straight line is a poor path, and its barriers, phonon energies and cross-sections may be far off."]}, "run_times": ["HSE06 relaxation and search for lower electronic states in our DFT code, 4 runs (126 atoms): 19 to 43 s each on one H100.", "HSE06 in our DFT code: both charges' relaxations, the points of both curves, and the searches for lower electronic states (126 atoms): 264 s on one H100.", "HSE06 relaxation of the perfect supercell, and band edges in the primitive cell, in our DFT code (126 atoms): 12 s on one H100.", "HSE06 electron–phonon couplings with the band edges in our DFT code (126 atoms): 46 s on one H100.", "DD-r²SCAN in our DFT code: both charges' relaxations, the points of both curves, and the searches for lower electronic states (126 atoms): 456 s on one H100.", "DD-r²SCAN relaxation of the perfect supercell, and band edges in the primitive cell, in our DFT code (126 atoms): 15 s on one H100.", "HISS in our DFT code: both charges' relaxations, the points of both curves, and the searches for lower electronic states (126 atoms): 443 s on one H100.", "HISS relaxation of the perfect supercell, and band edges in the primitive cell, in our DFT code (126 atoms): 29 s on one H100.", "r²SCAN in our DFT code: both charges' relaxations, the points of both curves, and the searches for lower electronic states (126 atoms): 966 s on 32 vCPUs (AMD EPYC 9755).", "r²SCAN relaxation of the perfect supercell, and band edges in the primitive cell, in our DFT code (126 atoms): 13 s on 32 vCPUs (AMD EPYC)."]}